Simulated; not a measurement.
{"formula": "Ba4SrBi3O12", "space_group": "Im-3m", "property": "optical response and colour of a metal", "method": {"name": "r²SCAN", "program": "dft", "known_error": "In our tests on 21 metals, its reflectance near 633 nm missed the measured one by 4 percentage points in the median, but by 19 to 28 in copper, TiN and AuAl₂, and in an earlier test by 38 in VN."}, "notes": ["The spectrum is that of independent particles, without local fields or spin–orbit coupling. The free electrons' damping isn't calculated, but taken as 0.1 eV. The transitions between bands are smeared by 0.1 eV, and their lifetimes, which would smooth peaks and dips, are left out.", "A reflectance is a flat surface's at normal incidence, and the colour is that of its mirror reflection in daylight. They and ε are means over polarisations. The film is free-standing and has that mean ε, and the sunlight is AM1.5G. The sphere is far smaller than the wavelength, and a value for a range is a mean over photon energy.", "The lowest plasmon is taken as the first energy at which ε₁ rises through zero with an ε₂ under 2, or under 5 if that zero is sharp. The strongest peak of energy loss can lie far higher."], "caution": "The crystal's structure or ground state is in some doubt; see the notes after the results.", "structure": {"cell": {"a": 8.73}, "sites": [["Ba", "8c", 0.25, 0.25, 0.25], ["Sr", "2a", 0, 0, 0], ["Bi", "6b", 0, 0.5, 0.5], ["O", "12d", 0.25, 0, 0.5], ["O", "12e", 0.2664, 0, 0]], "relaxed_in": "r²SCAN", "starting_structure": "a calculated one from the Alexandria database"}, "values": {"unscreened_plasma_energy_of_free_electrons_eV": 1.82, "lowest_plasmon_eV": 0.83, "interband_onset_eV": 2.66, "width_of_clear_window_above_plasmon_eV": 1.83, "reflectance_percent": {"450 nm": 21, "550 nm": 15, "633 nm": 13, "650 nm": 13}, "permittivity_at_633_nm": {"ε1": 4.6, "ε2": 0.3}, "interband_ε2": {"0.5 eV": 0.8, "0.75 eV": 0.62, "1 eV": 0.3, "1.25 eV": 0.15, "1.5 eV": 0.09, "2 eV": 0.26, "3 eV": 3.6, "5 eV": 1.4}, "colour_CIELAB": {"L*": 46, "a*": 1, "b*": -11, "C*": 11}, "sunlight_absorbed_by_an_opaque_piece_percent": 84, "daylight_through_a_10_nm_film_percent": 91, "absorption_of_a_small_sphere_in_water_um2_per_um3": {"400 to 700 nm": 3.4, "700 to 1350 nm": 1.2}, "mean_interband_ε2_from_800_to_2500_nm": 0.37}, "ground_state": {"method": "r²SCAN", "program": "dft", "energy_above_hull_meV_per_atom": 35, "magnetic_order": "none"}, "notes_on_the_results": {"notes": ["With the transitions between bands, the lowest plasmon lies at 0.83 eV, where the mean ε₁ rises through zero and ε₂, with the free electrons' part, is 1.1.", "Up to 8 eV, the mean ε₂ of the transitions between bands has local peaks of 0.82 at 0.6 eV, 3.6 at 3.2 eV and 5.4 at 7.0 eV. It first reaches 1 at 2.66 eV. It stays under 1 from the plasmon up to 2.66 eV, which is a clear window of 1.83 eV.", "Between 0.5 and 5 eV, a small sphere of it in water absorbs with its most prominent peak at 0.63 eV, where its cross-section for each volume is 31 μm² per μm³ and ε is −3.2 + 2.1i. The sphere's plasmon needs ε₁ near −3.5 and a small ε₂.", "The remaining notes are on the crystal's structure and ground state.", "The crystal lies 35 meV per atom above another structure of this formula, one built by analogy with a form of Ba₄PbBi₃O₁₂, in space group C2/m.", "The ground state's Fermi level lies about 1.1 eV above a gap of about 1.0 eV, with 1 electron between them for every 20 atoms.", "By the formula's charges, its Bi has a partly filled s shell, so in the real crystal those ions may split into two valences and open a gap. In our tests BaBiO₃, SrBiO₃ and BiO₂ were metals with one Bi site, but had gaps in lower forms with two."]}, "run_times": {"this_property": ["r²SCAN single point with independent-particle optics (20 atoms, 6×6×6 k-mesh, 208 bands, k·p interpolation between the k-points): 90 s on 4 vCPUs (AMD EPYC)."]}}